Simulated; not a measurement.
{"formula": "CaNi2Zn3", "space_group": "P6/mmm", "property": "electron–phonon coupling and superconductivity", "method": {"name": "Harmonic phonons and their coupling to the electrons by linear response in r²SCAN, without spin–orbit coupling, and then the isotropic Eliashberg equations, with an assumed μ* of 0.13, the conventional value (arXiv:cond-mat/9604124), which we take at the phonons' root mean square energy", "program": "dft", "known_error": "In our tests on 39 superconductors it gave 0.3 to 5.5 times the measured transition temperature, and typically 1.3 times, on 20 its λ was typically 1.5 times the value inferred from experiment, and a few metals that hardly superconduct, or don't, got transitions of up to 12 K."}, "notes": ["The mesh of phonons stands for a supercell 12 Å wide. The electrons' smearing of 0.4 eV, with which the phonons were calculated, can hide a weak charge-density wave. For the sums over the Fermi surface, the phonons and their coupling were interpolated onto a much denser mesh.", "With an eighth of the points on the mesh for the Fermi surface, λ comes out within 1%. The full mesh's density of states is within 3% of the converged one. The phonons' own mesh wasn't refined. At q = (0, 0, 0.5) and q = (0.5, 0, 0.5) in the reciprocal axes of the cell that is given, where a distortion would double the primitive cell, the phonons are merely interpolated, so an instability there could be missed.", "A transition temperature of zero means that none was found down to 0.1 K."], "caution": "Some of these results are doubtful; see the notes after them.", "structure": {"cell": {"a": 8.886, "c": 4.047}, "sites": [["Ca", "1a", 0, 0, 0], ["Ca", "2d", "1/3", "2/3", 0.5], ["Ni", "6l", 0.1817, 0.3634, 0], ["Zn", "3f", 0.5, 0, 0], ["Zn", "6k", 0.2912, 0, 0.5]], "relaxed_in": "r²SCAN", "starting_structure": "a calculated one from the Materials Project"}, "values": {"electron_phonon_coupling_lambda": 0.32, "lambda_by_the_element_that_moves": {"Ca": 0.05, "Ni": 0.11, "Zn": 0.17}, "three_lowest_branches_share_of_lambda_percent": 11, "most_strongly_coupled_share_of_the_zone_that_gives_half_of_lambda_percent": 47, "superconducting_temperature_K": 0.0, "superconducting_temperature_at_other_mu_star_K": {"0.10": 0.17, "0.16": 0}, "superconducting_temperature_anisotropic_K": 0.0, "sommerfeld_coefficient_with_phonon_enhancement_mJ_per_K2_per_mol_of_formula_units": 11, "states_of_both_spins_at_fermi_level_per_eV_per_atom": 0.56, "plasma_energy_eV": 4.6, "root_mean_square_fermi_speed_1e6_m_per_s": 0.47, "coupling_weighted_logarithmic_mean_phonon_energy_meV": 16, "coupling_weighted_root_mean_square_phonon_energy_meV": 18, "lambda_times_mean_square_phonon_energy_meV2": 100, "phonon_energy_below_which_half_of_lambda_lies_meV": 17, "highest_phonon_energy_meV": 34}, "ground_state": {"method": "r²SCAN", "program": "dft", "energy_above_hull_meV_per_atom": 0, "magnetic_order": "none"}, "notes_on_the_results": {"notes": ["The density of states is averaged over much less than 0.1 eV, and a mean over that range differs from it."]}, "run_times": {"this_property": ["r²SCAN single point, 2 runs (18 atoms): 14 s (54 k-points) and 44 s (432 k-points) on 4 vCPUs (AMD EPYC).", "r²SCAN relaxation (18 atoms, 225 k-points, 4 steps): 13 s on 16 vCPUs (AMD EPYC).", "r²SCAN DFPT electron–phonon coupling with its ground state, Boltzmann resistivity and Eliashberg equations (18 atoms, 324 k-points, 12-point q-mesh, 6,144-point fine k- and q-mesh): 34 min on 60 vCPUs (Intel Xeon).", "Together these used 34 vCPU-hours."]}}